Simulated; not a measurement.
{"formula": "GeSi", "crystal": "ordered SiGe", "space_group": "F-43m", "property": "how much a point defect lowers the lattice thermal conductivity", "of": {"defect": "In on Si's site", "site": "4c (0.25, 0.25, 0.25)", "charge": -1, "unpaired_electrons": 0, "guest's_distance_from_that_site_in_r²SCAN_Å": 0.0, "masses_amu": {"In": 114.8, "Si": 28.1}, "1e20_per_cm3_as_percent_of_the_atoms": 0.21}, "series": ["Defects on Si's site in ordered SiGe, at a charge of −1, as scatterers of heat", "In on Si's site in ordered SiGe, at each charge, as a scatterer of heat", "In on Si's site in different crystals, at a charge of −1, as a scatterer of heat"], "method": {"programs": "VASP 6.6.1 for the forces, phono3py 4.13 for three-phonon scattering and the Boltzmann equation, FourPhonon 1.3 for four-phonon scattering, and our own scripts for the sum over the three lowest branches, isotope scattering (by Tamura's formula), relaxations, force constants and T-matrix", "steps": ["The defect's spin and starting structure were taken from a separate search of ours in VASP, among several structures. By that search's energies in r²SCAN, set against HSE06's band edges, this is its stable charge for Fermi levels from 0.15 to 1.09 eV above the valence-band top, in a gap of 1.09 eV.", "It was relaxed in r²SCAN in supercells of 64 and 216 sites, and from r²SCAN's structure in HSE06 and in PBEsol in 64, each at that method's own lattice constants, in a uniform background charge. Since one k-point can distort a defect in the small supercell, r²SCAN relaxed it there with 4 symmetric ones, and the force that one alone then leaves was taken out of the other two methods' relaxations. Its distances and stretching constants are given for the large supercell in r²SCAN, and for the small one in the other two.", "In each of those, force constants were calculated for the guest and its first neighbours, and for any far-moved or spin-bearing atoms and their neighbours, by moves of ±0.02 Å, with symmetry used for equivalent atoms. In r²SCAN's small supercell that was done for the nearest 17 atoms, out to about the second neighbours, and every method takes the outer ones' part from there. HSE06 and PBEsol take the change from the small supercell to the large one from r²SCAN. Further out, to about 11 Å, the change in the force constants comes from the defect's strain and the pure crystal's third-order constants.", "Each phonon's rate of scattering is the T-matrix's, which holds to all orders for one defect in an endless crystal (after Mingo and others, 2010). It's averaged over the defect's orientations, multiplied by the concentration, and added to the phonon's other rates. A rate that is given for a frequency is a weighted mean over the phonons within about 12% of it, each scaled to it as the fourth power (or within about 20% and as the square, for the pure crystal's). So near a sharp resonance it can be far from the rate at that very frequency. Mass and bonds interfere, so their separate parts don't add up to the whole. A resonance here is a frequency at which one scattering channel's phase shift rises through an odd multiple of π/2, where that channel scatters as strongly as it can. It may be sharp or very broad, and is counted only if the shift goes on by at least 0.1π before it falls back. The shifts are found with the crystal's spectrum smoothed over about 0.2% of its highest frequency, so a resonance that needs a sharper feature of that spectrum, such as a flat band's edge, isn't counted. In 200 tests on coarser grids of frequencies and wavevectors, 96% gave the same result within 3%. In the others the lowest resonance moved by up to 60%, or was found on only one grid.", "The pure crystal was relaxed in each method, at 0 K and with no thermal expansion. HSE06's was relaxed in r²SCAN with the hybrid's change in the forces and stress added, as found in a supercell of 64 atoms.", "Its harmonic force constants come from moving each atom by ±0.02 Å, in r²SCAN in a supercell of 216 atoms. HSE06's and PBEsol's are those, plus the method's own difference from r²SCAN in 64 atoms. Each supercell has one k-point, away from Γ, and a cutoff of 420 eV. The host's Ge has its d shell in the PAW core. The dipoles' long-range part has VASP's Born charges in PBEsol, and the electronic permittivity in r²SCAN from our DFT code.", "Its third- and fourth-order constants were fitted to the forces in small, randomly shaken supercells, in r²SCAN and in PBEsol. HSE06 has no fit of its own. It takes r²SCAN's, with the third order multiplied by 1.01, the ratio of the two methods' cubic forces in one shaken supercell.", "The conductivity is the lattice's alone, with three-phonon, four-phonon and natural isotope scattering, and is a mean over directions unless one is named. Relaxation times were summed over a mesh of 29,791 wavevectors, except in the three lowest branches, which our own script summed over 6,000 distinct ones that crowd towards Γ. There the three- and four-phonon rates are interpolated, with the three-phonon ones near Γ calculated on meshes two and four times as fine. For longer waves than were calculated, both are taken to fall as the square of the frequency. What the full solution of the Boltzmann equation adds to the relaxation times' result was taken from a mesh of 9,261 wavevectors, and the tunnelling between branches was added."], "known_error": "This method missed our pass mark against measurements at 300 K. For 11 impurities that give few free carriers, r²SCAN's added thermal resistivity is typically off by a factor of 1.6, either way, where the mark was 1.5. The worst three are off by 2.5 to 3, and the conductivity itself typically by 22%. Of 21 pairs of their samples that differ clearly, 15 are in the right order. A twelfth impurity gave no result. It's much worse for dopants that give free carriers. For five in Si, 3C-SiC and GaN, the measured added resistivity is typically four times r²SCAN's, and can be far more, probably because the carriers' own scattering is left out. So these values aren't those of a crystal with that many free carriers. The change in the force constants is cut off beyond the nearest atoms, in every method alike. Against r²SCAN's own forces for a frozen sound wave, on ten dopants, that put the bonds' part of the scattering off by about 10% in the middle of the acoustic band, and by a typical factor of 1.5 (2.7 at worst) at the lowest frequencies tested, either way. Against published calculations of 12 defects, r²SCAN's added resistivity is within 40% for nine. For three shallow dopants it's about two to four times smaller than theirs, which we haven't explained."}, "results": {"r²SCAN": {"mean_conductivity_at_300_K_without_free_carriers_W_per_m_K": {"pure": 128, "1e17 per cm³": 127, "1e18 per cm³": 119, "1e19 per cm³": 91.6, "1e20 per cm³": 49.2, "1e21 per cm³": 20.9}, "defects_per_cm3_that_lower_it_by": {"a tenth": 1.6e+18, "half": 4.5e+19}, "with_1e20_defects_per_cm3": {"fall_at_300_K_percent": 62, "added_thermal_resistivity_at_300_K_m_K_per_kW": 12, "conductivity_at_300_K_with_part_of_the_scattering_W_per_m_K": {"the change of mass alone": 61.7, "the change of the bonds alone": 81.9}, "other_conductivities_W_per_m_K": {"at 200 K": {"pure": 194, "with_defects": 69.9}, "at 400 K": {"pure": 95.0, "with_defects": 39.7}, "at 600 K": {"pure": 61.1, "with_defects": 29.5}, "with boundaries that limit free paths to 20 nm, at 300 K": {"pure": 10.5, "with_defects": 8.02}, "with boundaries that limit free paths to 100 nm, at 300 K": {"pure": 29.5, "with_defects": 16.4}, "with boundaries that limit free paths to 1000 nm, at 300 K": {"pure": 73.1, "with_defects": 27.9}}, "below_which_half_of_the_heat_is_carried_by_relaxation_times_at_300_K": {"frequency_THz": {"pure": 2.1}, "free_path_nm": {"pure": 780}}, "mean_scattering_rates_of_phonons_at_300_K_per_ns": {"0.5 THz": {"by_the_defects": 0.02, "by_their_mass_alone": 0.014, "by_their_bonds_alone": 0.0046, "in_the_pure_crystal": 0.74}, "1 THz": {"by_the_defects": 0.46, "by_their_mass_alone": 0.28, "by_their_bonds_alone": 0.077, "in_the_pure_crystal": 1.9}, "1.5 THz": {"by_the_defects": 5.9, "by_their_mass_alone": 2.1, "by_their_bonds_alone": 0.49, "in_the_pure_crystal": 2.6}, "2 THz": {"by_the_defects": 200, "by_their_mass_alone": 16, "by_their_bonds_alone": 3.0, "in_the_pure_crystal": 4.0}, "3 THz": {"by_the_defects": 73, "by_their_mass_alone": 50, "by_their_bonds_alone": 73, "in_the_pure_crystal": 22}, "4 THz": {"by_the_defects": 55, "by_their_mass_alone": 24, "by_their_bonds_alone": 35, "in_the_pure_crystal": 33}}}, "lowest_resonance": {"frequency_THz": 2.1}, "the_guest's_neighbours": [{"to": "4 Ge", "distance_Å": 2.55, "stretching_constant_eV_per_Å2": 7.4}], "Si's_neighbours_in_the_pure_crystal": [{"to": "4 Ge", "distance_Å": 2.4, "stretching_constant_eV_per_Å2": 7.3}], "principal_stiffnesses_against_moving_that_atom_alone_eV_per_Å2": {"In": [10.8, 10.8, 10.8], "Si in the pure crystal": [13.1, 13.1, 13.1]}}, "HSE06": {"mean_conductivity_at_300_K_without_free_carriers_W_per_m_K": {"pure": 133, "1e17 per cm³": 132, "1e18 per cm³": 124, "1e19 per cm³": 95.8, "1e20 per cm³": 52.2, "1e21 per cm³": 22.3}, "defects_per_cm3_that_lower_it_by": {"a tenth": 1.6e+18, "half": 4.6e+19}, "with_1e20_defects_per_cm3": {"fall_at_300_K_percent": 61, "added_thermal_resistivity_at_300_K_m_K_per_kW": 12, "conductivity_at_300_K_with_part_of_the_scattering_W_per_m_K": {"the change of mass alone": 65.1, "the change of the bonds alone": 85.0}, "other_conductivities_W_per_m_K": {"at 200 K": {"pure": 203, "with_defects": 74.5}, "at 400 K": {"pure": 99.5, "with_defects": 42.0}, "at 600 K": {"pure": 64.4, "with_defects": 31.2}, "with boundaries that limit free paths to 20 nm, at 300 K": {"pure": 10.7, "with_defects": 8.21}, "with boundaries that limit free paths to 100 nm, at 300 K": {"pure": 30.5, "with_defects": 16.8}, "with boundaries that limit free paths to 1000 nm, at 300 K": {"pure": 75.5, "with_defects": 28.8}}, "below_which_half_of_the_heat_is_carried_by_relaxation_times_at_300_K": {"frequency_THz": {"pure": 2.2}, "free_path_nm": {"pure": 810}}, "mean_scattering_rates_of_phonons_at_300_K_per_ns": {"0.5 THz": {"by_the_defects": 0.02, "by_their_mass_alone": 0.014, "by_their_bonds_alone": 0.0047, "in_the_pure_crystal": 0.68}, "1 THz": {"by_the_defects": 0.45, "by_their_mass_alone": 0.27, "by_their_bonds_alone": 0.078, "in_the_pure_crystal": 1.9}, "1.5 THz": {"by_the_defects": 5.8, "by_their_mass_alone": 2.0, "by_their_bonds_alone": 0.49, "in_the_pure_crystal": 2.6}, "2 THz": {"by_the_defects": 200, "by_their_mass_alone": 15, "by_their_bonds_alone": 2.9, "in_the_pure_crystal": 3.8}, "3 THz": {"by_the_defects": 75, "by_their_mass_alone": 51, "by_their_bonds_alone": 75, "in_the_pure_crystal": 22}, "4 THz": {"by_the_defects": 56, "by_their_mass_alone": 24, "by_their_bonds_alone": 36, "in_the_pure_crystal": 30}}}, "lowest_resonance": {"frequency_THz": 2.1}, "the_guest's_neighbours": [{"to": "4 Ge", "distance_Å": 2.54, "stretching_constant_eV_per_Å2": 7.8}], "Si's_neighbours_in_the_pure_crystal": [{"to": "4 Ge", "distance_Å": 2.4, "stretching_constant_eV_per_Å2": 7.7}], "principal_stiffnesses_against_moving_that_atom_alone_eV_per_Å2": {"In": [11.0, 11.0, 11.0], "Si in the pure crystal": [13.5, 13.5, 13.5]}}, "PBEsol": {"mean_conductivity_at_300_K_without_free_carriers_W_per_m_K": {"pure": 107, "1e17 per cm³": 106, "1e18 per cm³": 99.4, "1e19 per cm³": 78.6, "1e20 per cm³": 44.9, "1e21 per cm³": 19.8}, "defects_per_cm3_that_lower_it_by": {"a tenth": 1.6e+18, "half": 5.6e+19}, "with_1e20_defects_per_cm3": {"fall_at_300_K_percent": 58, "added_thermal_resistivity_at_300_K_m_K_per_kW": 13, "conductivity_at_300_K_with_part_of_the_scattering_W_per_m_K": {"the change of mass alone": 56.2, "the change of the bonds alone": 69.4}, "other_conductivities_W_per_m_K": {"at 200 K": {"pure": 168, "with_defects": 64.1}, "at 400 K": {"pure": 77.5, "with_defects": 35.7}, "at 600 K": {"pure": 48.1, "with_defects": 25.8}, "with boundaries that limit free paths to 20 nm, at 300 K": {"pure": 9.7, "with_defects": 7.49}, "with boundaries that limit free paths to 100 nm, at 300 K": {"pure": 26.1, "with_defects": 15.1}, "with boundaries that limit free paths to 1000 nm, at 300 K": {"pure": 61.0, "with_defects": 25.4}}, "below_which_half_of_the_heat_is_carried_by_relaxation_times_at_300_K": {"frequency_THz": {"pure": 1.9}, "free_path_nm": {"pure": 840}}, "mean_scattering_rates_of_phonons_at_300_K_per_ns": {"0.5 THz": {"by_the_defects": 0.027, "by_their_mass_alone": 0.018, "by_their_bonds_alone": 0.007, "in_the_pure_crystal": 0.9}, "1 THz": {"by_the_defects": 0.72, "by_their_mass_alone": 0.37, "by_their_bonds_alone": 0.12, "in_the_pure_crystal": 2.1}, "1.5 THz": {"by_the_defects": 19, "by_their_mass_alone": 3.2, "by_their_bonds_alone": 0.87, "in_the_pure_crystal": 2.7}, "2 THz": {"by_the_defects": 110, "by_their_mass_alone": 40, "by_their_bonds_alone": 17, "in_the_pure_crystal": 7.5}, "3 THz": {"by_the_defects": 61, "by_their_mass_alone": 28, "by_their_bonds_alone": 57, "in_the_pure_crystal": 34}, "4 THz": {"by_the_defects": 54, "by_their_mass_alone": 22, "by_their_bonds_alone": 39, "in_the_pure_crystal": 35}}}, "lowest_resonance": {"frequency_THz": 1.8}, "the_guest's_neighbours": [{"to": "4 Ge", "distance_Å": 2.54, "stretching_constant_eV_per_Å2": 7.4}], "Si's_neighbours_in_the_pure_crystal": [{"to": "4 Ge", "distance_Å": 2.41, "stretching_constant_eV_per_Å2": 7.2}], "principal_stiffnesses_against_moving_that_atom_alone_eV_per_Å2": {"In": [10.3, 10.3, 10.3], "Si in the pure crystal": [12.3, 12.3, 12.3]}}}, "agreement": "At 300 K, 1e20 of these defects per cm³ lower the mean conductivity by 62% in r²SCAN, 61% in HSE06 and 58% in PBEsol. So the methods agree closely on the added resistivity, whose largest value is 1.11 times the smallest. Beside that of the Si that it replaces, the guest's mean stiffness is 17% lower in r²SCAN, 18% lower in HSE06 and 17% lower in PBEsol. In every method the change of mass alone scatters more than that of the bonds. The lowest resonance is at 2.1 THz in r²SCAN, 2.1 THz in HSE06 and 1.8 THz in PBEsol.", "structure": {"host": {"cell_in_Å": {"r²SCAN": {"a": 5.553}, "HSE06": {"a": 5.546}, "PBEsol": {"a": 5.56}}, "sites_in_r²SCAN": [["Ge", "4a", 0.0, 0.0, 0.0], ["Si", "4c", 0.25, 0.25, 0.25]], "starting_structure": "a calculated one from the Materials Project"}, "the_guest's_place_in_r²SCAN_as_fractions_of_the_cell": [0.25, 0.25, 0.25], "nearby_atoms_in_r²SCAN_in_Å_from_the_guest_with_x_along_a_and_y_in_the_plane_of_a_and_b": [["In", 0.0, 0.0, 0.0], ["Ge", -1.47, -1.47, -1.48], ["Ge", 1.47, 1.47, -1.47], ["Ge", 1.48, -1.47, 1.47], ["Ge", -1.47, 1.48, 1.47], ["Si", 2.8, 2.8, -0.02], ["Si", -2.8, -2.8, -0.02], ["Si", 0.02, 2.8, -2.8], ["Si", 0.02, -2.8, 2.8], ["Si", 2.8, 0.02, -2.8], ["Si", -2.8, 0.02, 2.8], ["Si", -2.8, -0.02, -2.8], ["Si", 2.8, -0.02, 2.8], ["Si", 2.8, -2.8, 0.02], ["Si", -0.02, -2.8, -2.8], ["Si", -2.8, 2.8, 0.02], ["Si", -0.02, 2.8, 2.8]]}, "notes": {"on all the methods": ["These values are for this defect alone, spread at random, with no clusters or precipitates. The higher concentrations may be far more than the crystal can dissolve.", "A charged defect comes with free carriers or with other defects that balance its charge, and their own scattering is left out, as is any heat that carriers conduct. For a shallow dopant, the free carriers can scatter more than the dopant does.", "Spin–orbit coupling is left out.", "In r²SCAN, the added resistivity at 1e20 per cm³ changes by 1.3% without the finest mesh of wavevectors, by relaxation times, and by 0.23% if the second neighbours' own force constants come from the strain alone.", "The real material's atoms are disordered, which scatters phonons strongly. This ordered model conducts much better, so a defect lowers its conductivity by a larger share.", "The pure crystal's own force constants and scattering rates were calculated once beforehand, in 105 core-hours, which the runs below leave out.", "VASP prints its BRMIX warning once in a charged cell's first, rough run, since that starts from neutral atoms' density. That one is harmless."]}, "run_times": ["r²SCAN relaxation in VASP, 2 runs (64 to 216 atoms): 293 to 716 s each on 32 vCPUs (AMD EPYC, Intel Xeon).", "r²SCAN relaxation in VASP (64 atoms): 63 s on 16 vCPUs (Intel Xeon).", "r²SCAN force constants in VASP (64 atoms): 494 s on 16 vCPUs (AMD EPYC).", "the change in the force constants, and the supercell's stability, 4 runs: 1 to 2 s each on 4 vCPUs (AMD EPYC, Intel Xeon).", "r²SCAN force constants in VASP, 2 runs (216 atoms): 997 to 1,143 s each on 32 vCPUs (AMD EPYC).", "the T-matrix, and the Boltzmann equation in phono3py, 3 runs: 295 to 426 s each on 16 vCPUs (AMD EPYC).", "the scattering's phase shifts, for any resonances, 3 runs: 77 to 90 s each on 16 vCPUs (AMD EPYC, Intel Xeon).", "HSE06 relaxation in VASP (64 atoms): 305 s on 16 vCPUs (AMD EPYC).", "HSE06 force constants in VASP (64 atoms): 1,186 s on 16 vCPUs (AMD EPYC).", "PBEsol relaxation in VASP (64 atoms): 54 s on 16 vCPUs (AMD EPYC).", "PBEsol force constants in VASP (64 atoms): 139 s on 16 vCPUs (AMD EPYC)."]}